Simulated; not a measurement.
{"formula": "SrCa2BiN", "space_group": "P4/mmm", "property": "point defect", "of": {"defect": "Bi on N's site"}, "method": {"name": "r²SCAN+rVV10 supercell at one k-point, searched from several starting structures in PBEsol, corrected for its size, and set against HSE06's band edges", "program": "VASP 6.6.1, with our DFT code for the band edges and the permittivity, and pydefect 0.10.1 for the correction"}, "notes": ["N₂ is taken as no richer than at 1000 K and 1 bar, and all else is at 0 K.", "The remaining notes are on the crystal's structure and ground state.", "The ground state's two gaps alone don't show whether spin–orbit coupling has inverted the bands.", "Without spin–orbit coupling, the gap in r²SCAN+rVV10 of a compound of Pb, Bi or Po can be far wider than the real one, as it is in PbTe and Bi₂Te₃.", "With spin–orbit coupling a gap in r²SCAN+rVV10 is usually too narrow, unless the bands are inverted, so it needn't be nearer the real one than the gap without."], "caution": "Some of these results are doubtful; see the notes after them.", "structure": {"cell": {"a": 4.905, "c": 5.155}, "sites": [["Sr", "1a", 0, 0, 0], ["Ca", "2e", 0, 0.5, 0.5], ["Bi", "1c", 0.5, 0.5, 0], ["N", "1b", 0, 0, 0.5]], "relaxed_in": "r²SCAN+rVV10", "starting_structure": "a calculated one from the Alexandria database"}, "values": {"host_band_gap_eV": 0.83, "stable_charges": [1, 0], "transition_levels": [{"charges": "+1/0", "above_valence_band_eV": 0.17, "below_conduction_band_eV": 0.66}], "formation_energy_with_fermi_level_at_valence_band_top_eV": {"+1": 4.42, "0": 4.59}, "formation_energy_with_fermi_level_in_mid_gap_eV": 4.59, "growth_for_these_energies": {"favours_the_defect": "most", "chemical_potentials_from_elements_at_0_K_eV": {"Bi": -1.21, "N": -1.18}, "in_equilibrium_with": ["the phases into which the crystal would decompose, in its place", "solid Sr₃BiN from the Materials Project", "solid Sr₃Bi₂ (structure by analogy)"]}, "opposite_growth": {"chemical_potentials_from_elements_at_0_K_eV": {"Bi": -2.31, "N": -1.03}, "in_equilibrium_with": ["the phases into which the crystal would decompose, in its place", "solid Ca₃BiN from the Materials Project", "solid Ca₃N₂ from the Materials Project"], "adds_to_formation_energy_eV": 1.25}, "unpaired_electrons": {"+1": 1, "0": 0}, "capture_of_a_carrier": {"charge_before": 1, "captures": "electron", "zero_phonon_line_eV": 0.66, "relaxation_energy_eV": 0.17, "mean_phonon_energy_meV": null, "huang_rhys_factor": null, "classical_barrier_to_nonradiative_capture_eV": null, "emission_peak_if_radiative_eV": 0.49, "emission_width_at_300_K_eV": 0.22}}, "ground_state": {"method": "r²SCAN+rVV10", "program": "our DFT code", "energy_above_hull_meV_per_atom": 20, "magnetic_order": "none"}, "notes_on_the_results": {"notes": ["Charges from +2 to −2 were calculated, in a supercell of 50 atoms whose images lie 11.1 Å apart. There, at one mean-value k-point, away from Γ, VASP relaxed 15 defect structures with PBEsol, and then, with r²SCAN+rVV10, the best at each charge that the defect held. A relaxation stops, often at its first step in the second functional, once it is predicted to gain under 4 meV more in the first or 8 meV in the second, and that gain is counted. One that runs out of steps may have up to 50 meV left. The size correction (after Kumagai and Oba) uses a static permittivity of 24 to 31 by axis, from our DFT code's perturbation theory with r²SCAN. That functional gives this crystal a direct gap of only 0.51 eV, so the permittivity is a rough one, from a coarse k-mesh that avoids the points of high symmetry.", "Aligned by the mean electrostatic potential, HSE06's valence-band top lies 0.32 eV below r²SCAN+rVV10's, and its conduction-band bottom 0.06 eV above r²SCAN+rVV10's, whose gap is 0.45 eV with the supercell's settings. These values leave out spin–orbit coupling, which narrows the ground state's gap by 0.30 eV. Unless it is said below, a deep level stays put while those edges move, so its depth changes by that edge's shift.", "At a charge of 0, it has 4 Ca at 2.79 Å and 2 Sr at 2.89 Å, where N had 4 Ca at 2.45 Å and 2 Sr at 2.58 Å. At a charge of +1, with one unpaired electron and 42% of the atoms' spin on one Bi, it has 4 Ca at 2.82 Å and 2 Sr at 2.90 Å, where N had 4 Ca at 2.45 Å and 2 Sr at 2.58 Å.", "These energies put the crystal 20 meV per atom above its competing phases of other formulas, which is within the functional's error, so it is taken as level with them, which narrows the chemical potentials' range or fixes them.", "At a charge of +1 the defect can capture an electron from the conduction-band bottom, which frees 0.66 eV. The atoms then move, by 1.8 amu^½ Å in mass-weighted distance, and give 0.17 eV to phonons, so the emission peaks at 0.49 eV. Of that relaxation, 0.11 eV is the correction for the cell's size, mostly for the ions' polarisation beyond it. The motion and its forces are only those within the cell. They relax too little within the cell for the phonons' energy to be told from noise, but by a classical estimate the band is 0.22 eV wide at half its height at 300 K. As it came, that energy is 43 meV, for a Huang–Rhys factor of 3.9, which is only for information. The two states' parabolas cross 0.36 eV up, which is the classical barrier to capture without light. Any error in HSE06's gap passes into these energies. With so little relaxation the barrier can't be told from noise either. In our tests in GaN, this method's emission peaks were 0.15 to 0.9 eV too low.", "These numbers aren't settled, and are only for information. With the Fermi level at the valence-band top, the formation energy came out at 4.65 eV at a charge of +2.", "The level (+1/0) lies inside r²SCAN's own valence band, and would leave the gap if it moved with that edge to HSE06's. An electron that might trap itself beside it wasn't sought. Only the nearest neighbours are listed, so longer bonds may be left out."], "on_the_method": {"known_error": "This sort of defect wasn't checked systematically, but donors' levels deeper than 0.1 eV were 0.4 eV from measured ones on average, and anion vacancies' 0.6 eV; formation energies were 0.5 eV off for Schottky and Frenkel pairs, nearly all in halides, and a like calculation of neutral oxygen vacancies was 0.8 eV off."}}, "run_times": {"this_property": ["Our DFT code, r²SCAN single point, 2 runs (5 atoms): 6 s (5×5×5 k-mesh) and 8 s (320 k-points) on 4 vCPUs (AMD EPYC).", "Our DFT code, r²SCAN single point with band energies, 2 runs (5 atoms, 192 k-points): 6 s (bands at 3 k-points) and 10 s (bands at 113 k-points) on 4 vCPUs (AMD EPYC).", "Our DFT code, HSE06 single point (5 atoms, 128 k-points): 16 s on 16 vCPUs (Intel Xeon).", "Our DFT code, r²SCAN single point with band energies (5 atoms, 216 k-points, bands at 4 k-points): 5 s on 4 vCPUs (Intel Xeon).", "Our DFT code, r²SCAN DFPT permittivity and Born charges with their ground state (5 atoms, 5×5×5 k-mesh): 3.0 min on 4 vCPUs (Intel Xeon).", "Our DFT code, r²SCAN DFPT Γ-point phonons with their ground state (5 atoms, 5×5×5 k-mesh): 9.0 min on 4 vCPUs (Intel Xeon).", "pydefect, finite-size charge corrections, 16 runs: 2 to 3 s each on 4 vCPUs (AMD EPYC), summing to 41 s.", "Its runs, timed or not, include those on the perfect crystal, and any on an element, but not those behind its hull of competing phases."]}}